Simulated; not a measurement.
{"fragment": "Br", "formula": "Br", "face": "tetragonal WSi₂(112)", "about": "Part of a network of reactions for the thermal atomic layer deposition of WSi2 on itself. The slab was cut from the crystal at rev-vdW-DF2's lattice (a = 3.226, c = 7.858 Å), and is 8.4 Å thick, with its lowest 57% of atoms held and Si outermost. In rev-vdW-DF2 it had the lowest surface energy of 19 endings of 9 low-index faces that aren't polar, each in its smallest cell, at chemical potentials midway between those of the film's equilibria with its two neighbouring solids. In rev-vdW-DF2's tests of this slab with Cl, CO and an adatom, a finer k-mesh than the energies' moved an energy of adsorption by up to 0.005 eV (0.3%), a wider cell (where the site was the same) by 0.04 eV (2.4%), and more held layers by 0.09 eV (5.5%), where the percentages are of those energies' mean size. Its outer atoms shift off their symmetric places, in patterns that lie within 0.02 eV a cell of one another. The film is taken to be this form of the crystal, though it may grow in another, or be amorphous.", "method": "Plane-wave PAW DFT. rev-vdW-DF2 made the structures and vibrations, from starts that learned potentials proposed, and r²SCAN+rVV10, optB88-vdW and RPBE are single points on those structures. optB88-vdW is close kin to rev-vdW-DF2, so their agreement shows little, and RPBE has no dispersion, so it binds large fragments too weakly. A star marks what is adsorbed. Each fragment is alone in its cell on a clean face, where a film that grows is crowded and rough. Energies are electronic, with no zero-point energy unless they say so. The slab is W24Si60, with its lowest 48 atoms held, in a cell of 1.24 nm² by 25 Å, with a dipole correction. Its k-mesh is 2×2 shifted for structures and 3×3 for energies, which are extrapolated from a Gaussian smearing of 0.2 eV. Each energy had a search for lower electronic states. rev-vdW-DF2's also tested for a magnet, and the other methods have spin only where it found one. Free molecules and solids were relaxed in rev-vdW-DF2 too, in cells and meshes of their own, and each method has one cutoff for them and the slab. Atoms count as bonded within 1.22 times the sum of their covalent radii plus 0.1 Å, and hollows of different stacking aren't told apart. Wavenumbers are with the slab held still, so by the reduced mass the stretch of a bond to one of its atoms is too low, by up to about half where that atom is much the lighter.", "search": "The learned potential PET-MAD relaxed 32 starts, which were made by docking it at random sites. Another learned potential relaxed 48 more starts. DFT relaxed 2 of the proposed structures.", "known_errors": ["Against 9 binding energies of H, O and small molecules on Ru, Rh and Ir, derived from measurements, the mean absolute error was 0.33 eV (29% of the mean size) in rev-vdW-DF2, 0.49 (43%) in r²SCAN+rVV10, 0.33 (29%) in optB88-vdW and 0.29 (25%) in RPBE. In rev-vdW-DF2, all of them were too strong. RPBE's error is mostly that of NH₃ and two alkanes, which it binds too weakly or not at all. In rev-vdW-DF2, 7 differences between them of over 0.2 eV (0.61 on average) were 25% off, and 100% had the right sign. So rev-vdW-DF2 missed our pass mark (0.2 eV and 25%, with differences under 50% off and 85% right in sign). Trends between faces are barely tested. No measured case had a halogen, a precursor or a large ligand, or was on Mo or a compound.", "A random 75 early fragments were searched again, about three times as hard and from another seed. In rev-vdW-DF2 that found a state over 0.1 eV lower (3% of a mean formation energy) in 6 of them, by at most 0.8 eV. The larger ones among them had had about 50 to 65 starts on PET-MAD, where later ones have 112."], "adsorption_energy_eV": {"reaction": "Br(g) → Br*", "unpaired_electrons_in_the_gas": 1, "rev-vdW-DF2": -3.29, "r²SCAN+rVV10": -3.42, "optB88-vdW": -3.29, "RPBE": -2.93, "range": "0.49 eV, 15% of their mean size (0.13 eV without RPBE)", "signs": "agree"}, "formation_energy_eV": {"reaction": "HBr(g) → Br* + 0.5 H2(g)", "rev-vdW-DF2": -1.6, "r²SCAN+rVV10": -1.73, "optB88-vdW": -1.66, "RPBE": -1.33, "range": "0.40 eV, 25% of their mean size (0.13 eV without RPBE)", "signs": "agree"}, "desorption": {"about": "Whole, by detailed balance with an ideal gas, assuming that every collision sticks with no barrier, on 15 sites a nm². It may react sooner. The adsorbate's atoms vibrate harmonically on a rigid slab, with imaginary modes and those under 50 cm⁻¹ raised to that, which understates the entropy of what is loosely bound.", "°C": [200, 300, 400], "rev-vdW-DF2_zero_point_change_on_adsorbing_eV": 0.02, "free_energy_of_adsorption_at_10_Pa_eV": {"rev-vdW-DF2": [-2.31, -2.11, -1.91], "r²SCAN+rVV10": [-2.44, -2.24, -2.04], "optB88-vdW": [-2.31, -2.11, -1.91], "RPBE": [-1.95, -1.75, -1.55]}, "log10_rate_constant_per_s": {"rev-vdW-DF2": [-20.7, -14.7, -10.4], "r²SCAN+rVV10": [-22.0, -15.8, -11.4], "optB88-vdW": [-20.7, -14.6, -10.4], "RPBE": [-16.8, -11.5, -7.7], "range": [5.2, 4.3, 3.7], "range_without_RPBE": [1.3, 1.2, 1.0]}}, "in_rev-vdW-DF2": {"bonded": "Br to 1 Si", "bonds_to_the_slab_Å": {"Br1–Si(s)": [2.28]}, "bader_charge_e": -0.64, "work_function_eV": {"clean": 4.63, "with_it": 4.86}, "largest_move_of_a_slab_atom_Å": 0.09, "wavenumbers_cm-1": "41 47 188", "poses_and_their_eV_above_it_on_the_structures_mesh": [["Br to 1 Si", 0.0], ["Br to 1 Si", 0.72]], "structure_Å": "Br1 0.00 0.00 2.36; Si(s) 0.07 -0.04 0.08"}, "run_times": ["a search for a fragment's poses with the learned potential PET-MAD (85 atoms): 70 s on 16 vCPUs (AMD EPYC).", "relaxations with a learned potential, and not DFT (85 atoms): 4 s on one shared H100.", "rev-vdW-DF2 relaxation of a slab, 3 runs (84 to 85 atoms): 26 to 312 s each on 16 vCPUs (AMD EPYC, Intel Xeon).", "rev-vdW-DF2 single point on a slab, with a search for lower electronic states, 3 runs (84 to 85 atoms): 16 to 306 s each on 16 vCPUs (AMD EPYC).", "r²SCAN+rVV10 single point on a slab, with a search for lower electronic states, 2 runs (84 to 85 atoms): 82 to 107 s each on 16 vCPUs (AMD EPYC).", "optB88-vdW single point on a slab, with a search for lower electronic states, 2 runs (84 to 85 atoms): 29 to 35 s each on 16 vCPUs (AMD EPYC).", "RPBE single point on a slab, with a search for lower electronic states, 2 runs (84 to 85 atoms): 19 to 56 s each on 16 vCPUs (AMD EPYC, Intel Xeon).", "rev-vdW-DF2 force constants of an adsorbate by finite differences in the DFT code (85 atoms): 61 s on 16 vCPUs (AMD EPYC)."]}